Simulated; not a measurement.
{"formula": "Cu2ZnSiS4", "space_group": "Pmn2_1", "property": "vacancy", "of": {"defect": "Cu vacancy", "charge": 0}, "method": {"name": "r²SCAN supercell, relaxed in a fixed cell", "program": "dft", "known_error": "In 25 pure metals the vacancy's energy was 0.3 eV from the measured one on average and up to 1.1 eV off, and five vacancies other than O's in compounds with a gap were 0.2 to 1.1 eV too low; no alloy or metallic compound was checked, and of magnetic compounds only two oxides, whose O vacancies were 0.3 and 0.9 eV too high."}, "notes": ["It is in a supercell of 64 atoms that repeats every 11.5 Å.", "In the compound the chemical potential of Cu is at most its element's, and wherever it is lower, the vacancy costs less by as much.", "This functional tends to spread holes that may really be localised, with a distortion and a deep level, and no starting structure was made to localise one.", "Only the neutral defect was calculated, though in a crystal with a gap a charged one may cost less.", "The remaining notes are on the crystal's structure and ground state.", "r²SCAN puts Cu's and Ag's filled d levels too high, so such a compound's gap is typically 0.6 to 1.1 eV too narrow, and can close."], "caution": "Some of these results are doubtful; see the notes after them.", "values": {"formation_energy_with_its_atom_put_in_its_element_eV": 0.52, "the_same_with_no_atom_moved_eV": 0.68, "element_as": "fcc Cu (space group Fm-3m)", "change_of_net_moment_muB": null}, "structure": {"cell": {"a": 7.311, "b": 6.411, "c": 6.116}, "sites": [["Cu", "4b", 0.248, 0.1718, 0], ["Zn", "2a", 0, 0.3482, 0.4907], ["Si", "2a", 0, 0.6703, 0.9897], ["S", "2a", 0, 0.3554, 0.8739], ["S", "2a", 0, 0.6803, 0.3405], ["S", "4b", 0.2371, 0.8341, 0.8712]], "relaxed_in": "r²SCAN", "starting_structure": "a measured one from the Crystallography Open Database"}, "ground_state": {"method": "r²SCAN", "program": "dft", "energy_above_hull_meV_per_atom": 0, "magnetic_order": "none"}, "notes_on_the_results": {"notes": ["Relaxing moves the nearest atoms: 4 S by 0.06 Å inwards on average.", "It has no moment in this cell, where both spins share an odd number of electrons equally, though a lone vacancy would have at least one unpaired. The crystal's gap in r²SCAN is 1.79 eV, and the vacancy leaves 1.0 holes in the valence band or near it. Electrons or holes crowd the band of so small a cell, and an estimate of that, 0.11 eV, has been taken off the energy. Even so, the vacancy's energy can lie 0.5 eV from a lone one's.", "A learned potential (PET-OMat) gave DFT its first guess, and found no other low minimum by pushing the atoms around this vacancy."]}, "run_times": {"this_property": ["The learned potential PET-OMat, relaxations of a supercell with a vacancy (63 atoms, 1 defect position): 32 s on 16 vCPUs (AMD EPYC).", "r²SCAN relaxation in a fixed cell, 2 runs (8 k-points): 2.2 min (63 atoms, 5 steps) and 2.5 min (64 atoms, 4 steps) on 16 vCPUs (AMD EPYC).", "r²SCAN single point, 4 runs (63 atoms): from 40 s (8 k-points) to 2.3 min (8 k-points, spin-polarised) on 16 vCPUs (AMD EPYC), summing to 5.8 min.", "r²SCAN single point, 2 runs (16 atoms): 9 s (32 k-points) and 14 s (64 k-points) on 4 vCPUs (AMD EPYC).", "Together these used 3.0 vCPU-hours.", "Its runs, timed or not, include those on the perfect crystal, but not any shared ones behind its element's energy."]}}